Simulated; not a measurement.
{"formula": "NaBaBO3", "space_group": "C2/m", "property": "refractive index and optical absorption", "method": {"name": "r²SCAN by independent particles, moved to HSE06's gap, without excitons, local fields, phonons or spin–orbit coupling", "program": "dft", "known_error": "In our tests on 54 crystals with direct gaps over 1.2 eV, it missed the refractive index measured below the gap by 3% on average, while Abbe numbers were about a quarter too high, and absorption near the edge was often only half the measured."}, "notes": ["The remaining notes are on the crystal's structure and ground state.", "The gap in r²SCAN is typically 20 to 30% too narrow, by our tests."], "structure": {"cell": {"a": 9.569, "b": 5.561, "c": 6.155, "beta": 99.03}, "sites": [["Na", "2a", 0, 0, 0], ["Na", "2c", 0, 0, 0.5], ["Ba", "4i", 0.3336, 0, 0.2571], ["B", "4i", 0.332, 0, 0.7485], ["O", "4i", 0.2016, 0, 0.8198], ["O", "8j", 0.1024, 0.2857, 0.2896]], "relaxed_in": "r²SCAN", "starting_structure": "a measured one from the Crystallography Open Database"}, "values": {"refractive_index_at_long_wavelengths": 1.71, "electronic_permittivity": 2.92, "refractive_index_at_589_nm": 1.73, "refractive_index_at_589_nm_by_polarisation": {"at 30° from c": 1.7, "at 21° from a": 1.74, "along b": 1.74}, "birefringence_at_long_wavelengths": 0.037, "birefringence_at_589_nm": 0.039, "abbe_number": 57, "onset_of_direct_absorption_at_1_per_μm_eV": 6.23, "onset_above_band_gap_eV": 0.7, "onset_of_direct_absorption_at_10_per_μm_eV": 7.4, "direct_absorption_at_589_nm_per_μm": 0, "efficiency_of_an_ideal_solar_cell_0.5_μm_thick_by_direct_absorption_percent": 0.0}, "ground_state": {"method": "r²SCAN", "program": "dft", "energy_above_hull_meV_per_atom": 0, "magnetic_order": "none"}, "notes_on_the_results": {"notes": ["Every transition is moved up by 1.06 eV, which makes the least direct gap 5.53 eV, as in HSE06. That is also its band gap.", "The transition across r²SCAN's least direct gap, at Γ, is forbidden or nearly so: its Kane energy 2|p|²/m is under 0.01 eV. The first transition at that point whose mean Kane energy is 1 eV or more lies 2.40 eV higher.", "Direct absorption that is under 1 per μm, but can still matter in a thick piece, begins at the least direct gap of 5.53 eV.", "Some polarisation reaches 1 per μm at 6.09 eV, and at 6.96 eV all of them do, a spread of 0.87 eV. The first polarisation lies along b and the last at 3° from c, 90° apart.", "Up to 13 eV, the mean ε₂, smoothed, has peaks of 4.5 at 9.0 eV, 4.4 at 9.9 eV, 3.0 at 11.0 eV and 2.6 at 12.5 eV.", "The onsets share the error of HSE06's gap. In our tests on crystals other than halides to which it gave 4 to 6 eV, HSE06 missed 14 measured band gaps by 0.4 eV on average, nearly always too narrow, and 28 edges of absorption by as much, either way."]}, "run_times": {"this_property": ["HSE06 single point with band energies (12 atoms, 36 k-points, bands at 3 k-points): 12 s on 16 vCPUs (AMD EPYC).", "r²SCAN single point with independent-particle optics, 2 runs (12 atoms, 100 k-points): 12 s (1 k-point for the optics, 31 empty bands) and 4.6 min (46 empty bands) on 4 vCPUs (AMD EPYC).", "Together these used 22 vCPU-minutes."]}}